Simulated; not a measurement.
{"what": "Decomposition of CH3NCH2 in the gas", "formula": "C2H5N", "about": "The first step by which one uncharged molecule falls into two, in the gas, which competes with atomic layer deposition. Routes of several steps, chains of radicals, reactions between molecules and those on surfaces weren't searched, and any of them can be far faster. The molecule is a precursor, a co-reactant or a possible by-product of a cycle that deposits a conductor, and may never have been made. Formulas show which atoms are joined, and no multiple bonds.", "method": {"program": "The DFT code, in Gaussian basis sets, with all electrons and scalar relativity (X2C), but for the values that are marked as in plane waves.", "search": "The learned potential OrbMol-v2 searched each species' shapes, conformers and spins. It also ranked the breaking of every bond outside a ring, and the usual eliminations, in which an atom or group moves through a ring of up to six to another that then leaves. It sought the saddles of up to six with low products. DFT followed the loss of each ligand from a metal, and what the potential found likeliest of the rest. Retro-ene steps, those that break two bonds of a ring, and most within one alkyl group weren't searched.", "structures": "The lowest few forms of each low spin, and the saddles, were relaxed in PBE0-D3(BJ), which also gave the harmonic vibrations. That used x2c-TZVPPall on C and H, and the energies' basis on other atoms.", "energies": "Single points on those structures, each with a search for lower electronic states, in x2c-TZVPPall (quadruple zeta from K on) with added diffuse functions, and with no counterpoise correction. Open shells are unrestricted, and so is a singlet where that lowers it. Each species has the spin that is lowest in ωB97M-V, which is the main method, and a saddle has the molecule's. ωB97M(2) is a double hybrid, which can fail badly for a partly filled d shell.", "CCSD(T)": "On restricted Hartree–Fock orbitals, in x2c-TZVPPall, plus MP2's change on going to x2c-QZVPPall with added diffuse functions. Hf to Hg instead have cc-pwCVTZ-PP and cc-pwCVQZ-PP, with core potentials. The valence is correlated, with any shells just under it. It isn't extrapolated to a complete basis.", "plane_waves": "Four functionals that are used on metals' surfaces are shown for comparison, and enter no rate. They are PAW single points on the same structures and spins, with 10 Å or more between periodic images, and cutoffs centred on 510 or 570 eV. RPBE has no dispersion, and optB88-vdW is close kin to rev-vdW-DF2, so their agreement shows little.", "thermal_terms": "An ideal gas of rigid rotors with unscaled harmonic vibrations, in one conformer. The entropy of modes under about 100 cm⁻¹ is damped by Grimme's formula. All the methods share these terms, and the spin–orbit shift.", "charges_and_bond_orders": "Intrinsic charges come from the DFT code's own form of intrinsic atomic orbitals, and bond orders are Wiberg–Mayer indices in similar orbitals.", "rates": "A channel with a saddle has transition-state theory's rate, with no tunnelling. One without is a rough ceiling, as no path was calculated: the equilibrium constant, times the rate at which its products would rejoin at every collision of hard spheres 5 Å across. That ceiling and kT/h cap every channel. A barrier to rejoining, a change of spin or the need to line up can make the real rate lower by powers of ten. Each is then slowed to 100 Pa of N2 by Lindemann and Hinshelwood's formula, with strong collisions and harmonic states. They're forward rates alone, and an error of 10 kJ/mol changes one 8-fold at 300 °C. The shared entropies' error can be tenfold too, and isn't in the spread."}, "check_against_measurements": "On 36 measured main-group bond enthalpies (nearly all to H, halogens or alkyls, and none of them to Ga or In), ωB97M-V is off by a mean of 10 kJ/mol (3.1%), and passes the marks that were set beforehand. Against 5 measured rates of silanes' and aluminium alkyls' eliminations at high pressure, the rates were off by a mean factor of 18.1 in ωB97M-V, 19.8 in PBE0-D3(BJ) and 86.0 in r²SCAN-D4. As free-energy barriers, in ωB97M-V, 8 differences between them of over 0.2 eV (0.68 on average) were 29% off, and 100% had the right sign. So ωB97M-V missed our pass mark (tenfold, with differences under 50% off and 85% right in sign). No transition metal's rate was checked, nor the slowing at low pressure.", "searched": {"starts_of_the_molecule": 24, "channels_ranked_by_the_learned_potential": 4, "saddles_sought": 0, "saddles_that_it_found": 0}, "doubts": ["A molecule with a ring or a multiple bond often falls apart fastest by a shift of hydrogen, a retro-ene step or its ring's opening, which the total lacks."], "channels": [{"reaction": "CH3NCH2 → CH2N + CH3", "how": "a covalent bond breaks", "products_less_the_molecule": {"enthalpy_at_298_K_kJ_per_mol": {"ωB97M-V": 305.1, "PBE0-D3(BJ)": 299.6, "r²SCAN-D4": 273.8, "ωB97M(2)": 309.4, "CCSD(T)": 300.6}, "agreement": "They agree on its sign, and span 36 kJ/mol, or 12% of ωB97M-V's.", "the_same_in_plane_waves": {"rev-vdW-DF2": 307.0, "r²SCAN+rVV10": 276.0, "optB88-vdW": 296.9, "RPBE": 273.4}, "PBE0-D3(BJ)_entropy_at_298_K_and_1_bar_J_per_mol_K": 159}, "ceiling_on_the_forward_rate_at_300_°C": {"log10_per_s_in_100_Pa_of_N2": {"ωB97M-V": -11.3, "PBE0-D3(BJ)": -10.9, "r²SCAN-D4": -8.9, "ωB97M(2)": -11.6, "CCSD(T)": -10.9}, "in_ωB97M-V": {"at_high_pressure": {"log10_per_s": -9.3, "Arrhenius_energy_kJ_per_mol": 306, "log10_of_the_prefactor_per_s": 18.6}, "log10_of_the_share_of_10_Pa_of_this_reactant_that_this_step_alone_would_split_at_equilibrium": -7.7}}}, {"reaction": "CH3NCH2 → CH2NCH2 + H", "how": "a covalent bond breaks", "products_less_the_molecule": {"enthalpy_at_298_K_kJ_per_mol": {"ωB97M-V": 366.8, "PBE0-D3(BJ)": 349.1, "r²SCAN-D4": 339.8, "ωB97M(2)": 372.9, "CCSD(T)": 369.6}, "agreement": "They agree on its sign, and span 33 kJ/mol, or 9% of ωB97M-V's.", "the_same_in_plane_waves": {"rev-vdW-DF2": 359.7, "r²SCAN+rVV10": 339.8, "optB88-vdW": 355.9, "RPBE": 338.4}, "PBE0-D3(BJ)_entropy_at_298_K_and_1_bar_J_per_mol_K": 111}, "ceiling_on_the_forward_rate_at_300_°C": {"log10_per_s_in_100_Pa_of_N2": {"ωB97M-V": -17.0, "PBE0-D3(BJ)": -15.4, "r²SCAN-D4": -14.6, "ωB97M(2)": -17.5, "CCSD(T)": -17.2}, "in_ωB97M-V": {"at_high_pressure": {"log10_per_s": -16.9, "Arrhenius_energy_kJ_per_mol": 370, "log10_of_the_prefactor_per_s": 16.8}, "log10_of_the_share_of_10_Pa_of_this_reactant_that_this_step_alone_would_split_at_equilibrium": -11.7}}}], "these_channels_together": {"conditions": "10 Pa of the vapour in 100 Pa of N2. In ωB97M-V at 300 °C the fastest is CH3NCH2 → CH2N + CH3, which has only a ceiling. It's for single molecules, with no oligomer counted.", "fastest_of_them_at_300_°C": "the same in every method", "log10_of_the_ceiling_on_the_forward_rate_per_s": {"100 °C": {"ωB97M-V": -25.5, "PBE0-D3(BJ)": -24.8, "r²SCAN-D4": -21.6, "ωB97M(2)": -26.0, "CCSD(T)": -24.9}, "200 °C": {"ωB97M-V": -16.8, "PBE0-D3(BJ)": -16.3, "r²SCAN-D4": -13.9, "ωB97M(2)": -17.2, "CCSD(T)": -16.4}, "300 °C": {"ωB97M-V": -11.3, "PBE0-D3(BJ)": -10.9, "r²SCAN-D4": -8.9, "ωB97M(2)": -11.6, "CCSD(T)": -10.9}, "400 °C": {"ωB97M-V": -7.4, "PBE0-D3(BJ)": -7.1, "r²SCAN-D4": -5.5, "ωB97M(2)": -7.7, "CCSD(T)": -7.2}}, "spread_across_methods_in_powers_of_ten": {"100 °C": 4.4, "200 °C": 3.3, "300 °C": 2.7, "400 °C": 2.2}, "°C_at_which_the_ceiling_on_the_forward_rate_reaches_0.01_per_s": {"ωB97M-V": 630, "PBE0-D3(BJ)": 620, "r²SCAN-D4": 555, "ωB97M(2)": 645, "CCSD(T)": 620}, "°C_at_which_CH3NCH2 → CH2N + CH3_alone_would_split_1%_of_10_Pa_of_its_reactant_at_equilibrium": {"ωB97M-V": 690, "PBE0-D3(BJ)": 675, "r²SCAN-D4": 590, "ωB97M(2)": 705, "CCSD(T)": 675}}, "species": [{"species": "CH3NCH2", "spin_in_ωB97M-V": "singlet", "in_PBE0-D3(BJ)": {"bond_lengths_Å": {"C–H": [1.09, 1.1], "C–N": [1.26, 1.44]}, "dipole_moment_D": 1.51, "highest_filled_level_eV": -7.38, "orbital_gap_eV": 6.93, "zero_point_energy_kJ_per_mol": 179.2, "entropy_at_298_K_J_per_mol_K": 260, "atoms_Å": "C 0.000 0.000 0.000; H 0.490 0.944 -0.275; H -1.029 0.052 0.350; N 0.572 -1.117 -0.072; C 1.933 -1.149 -0.540; H 2.561 -1.608 0.227; H 1.991 -1.792 -1.421; H 2.336 -0.158 -0.790"}}, {"species": "CH2N", "spin_in_ωB97M-V": "doublet", "in_PBE0-D3(BJ)": {"bond_lengths_Å": {"C–H": [1.1], "C–N": [1.24]}, "atoms_Å": "C 0.000 0.000 0.000; H -0.014 0.587 0.927; H -0.360 -1.035 0.055; N 0.405 0.485 -1.063"}}, {"species": "CH3", "spin_in_ωB97M-V": "doublet", "in_PBE0-D3(BJ)": {"bond_lengths_Å": {"C–H": [1.08]}, "atoms_Å": "C 0.000 0.000 0.000; H 0.208 0.568 0.894; H -0.318 -1.029 0.076; H 0.110 0.460 -0.970"}}, {"species": "CH2NCH2", "spin_in_ωB97M-V": "doublet", "in_PBE0-D3(BJ)": {"bond_lengths_Å": {"C–H": [1.08, 1.09], "C–N": [1.31]}, "atoms_Å": "C 0.000 0.000 0.000; H 0.970 0.055 0.503; H -0.132 0.522 -0.940; N -1.008 -0.677 0.498; C -0.855 -1.313 1.636; H 0.088 -1.298 2.189; H -1.691 -1.871 2.042"}}, {"species": "H", "spin_in_ωB97M-V": "doublet"}], "relaxed_again_in_plane_waves": {"method": "From the same search, relaxed in rev-vdW-DF2 with the spin held, and with vibrations by finite differences. Its entropy is harmonic, at 1 bar, with softer modes raised to 50 cm⁻¹.", "species": [{"species": "CH3NCH2", "in_rev-vdW-DF2": {"spin": "singlet", "entropy_at_298_K_J_per_mol_K": 261, "wavenumbers_cm⁻¹_(imaginary_as_negative)": "214 471 675 945 1011 1089 1104 1196 1382 1423 1427 1457 1680 2872 2879 2980 2999 3039"}}]}, "run_times": ["search over shapes, conformers and spins, with the learned potential OrbMol-v2, 4 runs (4 to 8 atoms): 14 to 18 s each on 4 vCPUs (AMD EPYC, Intel Xeon).", "rev-vdW-DF2 relaxations and vibrations in plane waves, in the DFT code (8 atoms): 406 s on 8 vCPUs (AMD EPYC).", "single points in four functionals in plane waves, in the DFT code, 6 runs (1 to 8 atoms): 67 to 122 s each on 8 vCPUs (AMD EPYC).", "PBE0-D3(BJ) relaxations and vibrations, in the DFT code, 5 runs (1 to 8 atoms): 3 to 74 s each on 4 vCPUs (AMD EPYC).", "single points in four functionals, with PBE0's charges and bond orders, in the DFT code, 5 runs (1 to 8 atoms): 4 to 22 s each on 4 vCPUs (AMD EPYC).", "survey of the ways to fall apart, with the learned potential OrbMol-v2 (8 atoms): 19 s on 4 vCPUs (AMD EPYC).", "CCSD(T) in a triple-zeta basis, and MP2 in a quadruple-zeta one, in the DFT code (8 atoms): 12 s on 8 vCPUs (AMD EPYC).", "CCSD(T) in a triple-zeta basis, and MP2 in a quadruple-zeta one, in the DFT code, 4 runs (1 to 7 atoms): 2 to 31 s each on 4 vCPUs (AMD EPYC)."]}